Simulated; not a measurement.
{"film": "organosilicate glass (SiCOH) with one methyl group to each Si", "gas": "Ar", "method": "Plane-wave PAW DFT in VASP 6.6.1, at Γ, in fixed periodic cells with one neutral molecule or atom of the gas. The learned potential PET-MAD-S 1.6, with D3, proposed the sites and paths, and chose the optimiser's steps. Any structure here was then relaxed on r²SCAN+rVV10's own forces, with a cutoff of 400 eV and VASP's standard PAW datasets for most non-metals. Those settings also gave the vibrations, and leave multiple bonds such as N₂'s about 1% too long. Energies are single points at those structures, with more accurate datasets and a cutoff of 600 eV, in r²SCAN+rVV10, rev-vdW-DF2, PBE0-D3(BJ) and r²SCAN. The last lacks long-range dispersion, and any of them may prefer another site or path than the first's. Spin is assumed to be absent. Energies have no zero-point or thermal term, unless they say so.", "cells": "The film is modelled by 5 periodic cells, with no surface, which were chosen from 12 for a low energy and a wide gap. Each was built from chosen groups, with no dangling bond, by Wooten, Winer and Weaire's bond switching on our own rough springs, at a chosen 1.3 g/cm³, so its chemistry is assumed, and a deposited film has more defects. The learned potential PET-MAD-S 1.6 then relaxed each, with or without a brief anneal, and kept whichever of 70 or more local disturbances lowered it, and r²SCAN+rVV10 relaxed it to zero stress. This case tried 5 of them, with their atoms relaxed again in VASP.", "check_against_measurements": "This case has no verdict of its own. r²SCAN+rVV10's medians, with zero-point energy, were compared with measurements by marks that were set beforehand. For He, Ne, H₂, O₂, Ar and N₂ in plain, melt-quenched amorphous SiO₂ they're 0.07 eV from silica glass's heats of solution on average, and five bind too strongly. That passes the mark of 0.1 eV, but is 64% of their mean size, so it shows little more than that they're small. SiO₂ of ordinary density that was built by bond switching does the same.", "known_errors": "These are in r²SCAN+rVV10, with percentages of the values' mean size. A case's cells scatter by 0.12 eV (33%) on average, as a standard deviation, so a median of five is itself rough. In cells of 22 films, nearly all of light elements, eight k-points, relaxing at the final settings, or single points in a second code (our DFT code) each moved the value by at most 0.006 eV (under 2%) on average, as did eight copies of the cell with one molecule, in the learned potential. A harder search from another seed found a site more than 0.05 eV lower in 1 of 30 cells, by 0.38 eV (57% of that one).", "film_alone": {"atoms_in_a_cell": {"Si": 22, "C": 22, "O": 33, "H": 66}, "density_g_per_cm3": 1.49, "median_gap_at_Γ_eV": {"r²SCAN+rVV10": 5.89, "rev-vdW-DF2": 5.12, "PBE0-D3(BJ)": 7.6, "r²SCAN": 6.04}}, "definitions": "A cell's energy of solution is that of moving one molecule or atom from the vacuum to the lowest site found in that cell, and is negative where it binds. The gas has to stay whole, with no new covalent bond, though it may bind to a metal's ion, and H₂O, NH₃, HF and H₂ to any cation. The potential relaxed it from dozens of starts in each cell, and r²SCAN+rVV10 from the lowest few of those. A real film also has rare sites that cells so small lack, which could hold the first of a gas more tightly. The gas's vibrations are harmonic, with the film held. One whose force constant is negative or under 0.05 eV/Å² is listed as soft, and is raised to that wherever it's used. The film's strain energy is that of its atoms as they stand, with the gas taken away, minus the relaxed film's. Two of the film's atoms count as bonded up to 0.33 Å beyond their covalent radii's sum, but not a metal to a metal, Si or Ge, nor two cations that only share an edge. A bond is listed as broken or made only if their distance also changes by more than 0.5 Å.", "cells_with_a_value": 5, "median_energy_of_solution_eV": {"r²SCAN+rVV10": -0.18, "rev-vdW-DF2": -0.16, "PBE0-D3(BJ)": -0.16, "r²SCAN": -0.03}, "methods_with_dispersion_agree": {"on_the_sign": true, "spread_eV": 0.02, "as_a_percent_of_r²SCAN+rVV10's": 11}, "r²SCAN+rVV10's_median_with_the_gas's_zero-point_energy_eV": -0.17, "by_cell": {"cell 1": {"energy_above_the_free_gas_eV": {"r²SCAN+rVV10": -0.22, "rev-vdW-DF2": -0.18, "PBE0-D3(BJ)": -0.17, "r²SCAN": -0.03}, "r²SCAN+rVV10": {"zero-point_energy_above_the_free_gas's_eV": 0.01, "gas's_wavenumbers_per_cm": [50, 60, 80], "nearest_contacts_Å": "Ar···H 2.77, Ar···H 2.81, Ar···H 2.83, Ar···H 2.97, Ar···O 3.26, Ar···H 3.26", "gas's_Bader_charge": -0.01, "from_its_centre_to_the_untouched_film's_nearest_atom_Å": 2.66, "film's_largest_move_Å": "H 0.24", "film's_strain_energy_eV": 0.01, "film's_bonds_changed": "none", "film's_atoms_within_4_Å_of_that_centre": "H -1.30 1.69 1.77; H -0.04 -1.88 2.10; H -2.69 0.51 -0.71; H -1.60 -2.05 -1.44; O 2.55 -1.34 -1.53; H -1.02 1.46 -2.73; O 2.72 1.27 -1.42; H 0.64 0.69 3.19; O 2.99 1.09 1.20; H -1.09 -3.29 -0.28; H 0.63 2.09 -2.73; O 1.73 3.16 0.11; C -1.92 -2.96 -0.91; Si 2.98 2.12 -0.06; O 1.61 -3.28 -0.05; C 0.38 -2.82 2.46; O -3.15 -1.64 1.30; C -0.40 2.33 -2.99; C -1.96 2.34 2.35; C -3.74 0.79 -0.83; Si 3.28 -0.05 -2.18"}}, "cell 2": {"energy_above_the_free_gas_eV": {"r²SCAN+rVV10": -0.15, "rev-vdW-DF2": -0.13, "PBE0-D3(BJ)": -0.11, "r²SCAN": 0.03}, "r²SCAN+rVV10": {"zero-point_energy_above_the_free_gas's_eV": 0.01, "gas's_wavenumbers_per_cm": [40, 50, 80], "nearest_contacts_Å": "Ar···H 2.74, Ar···H 2.82, Ar···H 2.90, Ar···H 3.01, Ar···H 3.11, Ar···O 3.31", "gas's_Bader_charge": -0.01, "from_its_centre_to_the_untouched_film's_nearest_atom_Å": 2.22, "film's_largest_move_Å": "H 0.65", "film's_strain_energy_eV": 0.05, "film's_bonds_changed": "none", "film's_atoms_within_4_Å_of_that_centre": "H -0.03 -1.41 -2.35; H 2.25 -1.08 1.31; H -2.70 -1.03 -0.17; H -0.61 2.85 -0.73; H 0.88 2.98 0.20; O 0.45 0.80 3.18; H -2.64 0.87 1.84; H 1.80 -2.57 -1.16; H -2.10 -0.53 2.77; C 0.28 3.46 -0.58; C -0.85 -1.62 -3.05; C 2.56 -0.87 2.34; O -0.03 -1.79 3.14; C -3.25 -1.26 -1.09; H 3.43 -0.85 -0.94; Si 1.10 -0.68 3.44; C -2.38 0.52 2.85; H -1.12 -0.67 -3.52; H -3.49 -0.31 -1.59; H 0.86 3.45 -1.51; H 3.34 1.97 0.03; H 3.16 0.05 2.33; O 0.58 -3.64 1.41; Si -0.98 1.52 3.51; Si -2.30 -2.40 -2.21"}}, "cell 3": {"energy_above_the_free_gas_eV": {"r²SCAN+rVV10": -0.21, "rev-vdW-DF2": -0.22, "PBE0-D3(BJ)": -0.2, "r²SCAN": -0.05}, "r²SCAN+rVV10": {"zero-point_energy_above_the_free_gas's_eV": 0.01, "gas's_wavenumbers_per_cm": [40, 40, 60], "nearest_contacts_Å": "Ar···H 2.94, Ar···H 2.96, Ar···H 3.03, Ar···H 3.04, Ar···H 3.06, Ar···H 3.33", "gas's_Bader_charge": -0.01, "from_its_centre_to_the_untouched_film's_nearest_atom_Å": 2.87, "film's_largest_move_Å": "H 0.11", "film's_strain_energy_eV": 0.0, "film's_bonds_changed": "none", "film's_atoms_within_4_Å_of_that_centre": "H 0.26 2.68 1.18; H 1.83 -1.12 -2.03; H -2.70 -1.19 0.70; H 1.67 -2.09 1.44; H -0.41 2.41 -1.84; H 3.06 0.80 1.05; H -0.71 0.63 3.19; H 0.75 -3.29 0.50; O -2.64 0.21 -2.18; C 1.71 -3.09 0.99; H -0.61 -3.23 -1.69; H 3.22 1.75 -1.12; C -1.09 2.55 -2.68; O -0.56 -0.03 -3.82; Si -1.74 0.96 -3.33; C 1.88 -1.36 -3.10; C 0.90 3.36 1.76; H 1.81 2.82 2.02; H 2.50 -3.08 0.24; C -3.26 -1.79 1.43; H -2.64 -1.89 2.32"}}, "cell 4": {"energy_above_the_free_gas_eV": {"r²SCAN+rVV10": -0.18, "rev-vdW-DF2": -0.16, "PBE0-D3(BJ)": -0.16, "r²SCAN": -0.03}, "r²SCAN+rVV10": {"zero-point_energy_above_the_free_gas's_eV": 0.01, "gas's_wavenumbers_per_cm": ["soft", 60, 70], "nearest_contacts_Å": "Ar···H 2.85, Ar···H 2.95, Ar···H 3.07, Ar···H 3.10, Ar···H 3.18, Ar···H 3.23", "gas's_Bader_charge": -0.01, "from_its_centre_to_the_untouched_film's_nearest_atom_Å": 2.24, "film's_largest_move_Å": "H 1.74", "film's_strain_energy_eV": 0.03, "film's_bonds_changed": "none", "film's_atoms_within_4_Å_of_that_centre": "H -0.89 2.24 -1.52; H -1.57 -0.72 2.40; H 2.06 -2.19 0.61; H 0.68 -3.02 -0.12; H 3.05 0.88 0.01; H 2.24 2.12 0.96; H -2.39 1.35 -1.85; O -2.48 -2.31 -0.10; H 2.85 -1.12 -1.57; O 1.87 1.74 -2.44; C 1.75 -3.10 0.09; C 2.98 1.96 0.17; C -1.87 2.29 -2.01; C -2.49 -1.29 2.56; H -1.09 2.93 2.25; H -3.91 0.48 -0.11; O 0.92 -0.28 -3.83; O -2.79 -1.28 -2.50; H 2.28 -3.15 -0.86"}}, "cell 5": {"energy_above_the_free_gas_eV": {"r²SCAN+rVV10": -0.18, "rev-vdW-DF2": -0.15, "PBE0-D3(BJ)": -0.14, "r²SCAN": 0.01}, "r²SCAN+rVV10": {"zero-point_energy_above_the_free_gas's_eV": 0.01, "gas's_wavenumbers_per_cm": [60, 70, 80], "nearest_contacts_Å": "Ar···H 2.73, Ar···H 2.77, Ar···H 2.84, Ar···H 2.94, Ar···H 3.06, Ar···H 3.19", "gas's_Bader_charge": -0.01, "from_its_centre_to_the_untouched_film's_nearest_atom_Å": 2.39, "film's_largest_move_Å": "H 0.52", "film's_strain_energy_eV": 0.03, "film's_bonds_changed": "none", "film's_atoms_within_4_Å_of_that_centre": "H 1.00 2.13 1.39; H -1.09 1.35 -2.16; H 0.43 -2.51 1.26; H -0.79 -2.63 -1.05; H 2.38 -1.92 0.25; H 2.22 0.36 2.27; H -2.59 0.44 -1.92; H -1.43 2.32 1.81; O 2.90 0.41 -1.66; O -1.26 -0.57 3.07; C -2.13 1.25 -2.50; O 1.57 -1.59 -2.75; O -3.27 -0.01 1.46; C 0.54 -2.66 2.33; H 1.40 -2.07 2.68; C 1.39 3.15 1.46; C -0.19 -3.46 -1.44; Si 2.98 -1.18 -2.01; Si -2.54 0.42 2.85; C 3.16 -2.18 -0.47; H 0.49 -3.79 -0.65; O 0.61 3.66 -1.22; Si -1.02 -2.19 3.18"}}}, "run_times": ["r²SCAN+rVV10 relaxation and vibrations of the free gas, in VASP (1 atoms): 98 s on 16 vCPUs (Intel Xeon).", "single points in r²SCAN+rVV10, then rev-vdW-DF2, then r²SCAN, then PBE0-D3(BJ), in VASP, 16 runs (1 to 144 atoms): 177 to 2,383 s each on 16 vCPUs (AMD EPYC, Intel Xeon).", "r²SCAN+rVV10 relaxation of the film alone, in VASP, 13 runs (143 atoms): 229 to 782 s each on 16 vCPUs (AMD EPYC, Intel Xeon).", "the search for sites and paths with the learned potential PET-MAD-S 1.6, 5 runs (144 atoms): 2,156 to 5,575 s each on 16 vCPUs (AMD EPYC, Intel Xeon).", "r²SCAN+rVV10 relaxation of the gas at a site, in VASP, 20 runs (144 atoms): 166 to 762 s each on 16 vCPUs (AMD EPYC, Intel Xeon).", "r²SCAN+rVV10 search for the saddle at a top, in VASP, 26 runs (144 atoms): 294 to 1,358 s each on 16 vCPUs (AMD EPYC, Intel Xeon).", "r²SCAN+rVV10 relaxations from both sides of the highest top, in VASP, 5 runs (144 atoms): 648 to 1,273 s each on 16 vCPUs (AMD EPYC, Intel Xeon).", "single points in r²SCAN+rVV10, in VASP, 10 runs (143 atoms): 217 to 458 s each on 16 vCPUs (AMD EPYC, Intel Xeon).", "r²SCAN+rVV10 vibrations of the gas in the held film, in VASP, 10 runs (144 atoms): 332 to 753 s each on 16 vCPUs (AMD EPYC, Intel Xeon)."]}